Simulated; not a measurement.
{"material": "amorphous SiO₂/largely crystalline HfO₂ with an oxide layer of 75% Zr and 25% Ga", "family": "dipole layers between amorphous silica and largely crystalline hafnia", "design": {"dopant": "Ga", "codopant": "Zr", "share": 75}, "added_cations_1e14_per_cm2": {"Ga": 1.81, "Zr": 5.44}, "method": "Learned potentials made this structure. NEP89 quenched the two films, and PET-MAD relaxed them, and then, with every mass set to 25 u, melted the middle of the stack at 5000 K, held it at 3200 K for 4.5 ps, cooled it to 1400 K in 9 ps and then to 100 K, and relaxed it. r²SCAN at 500 eV (PAW, Γ point, dipole correction) then relaxed it for up to 12 steps, towards 0.12 eV/Å. Atoms tagged 0 stayed where the potentials put them, and those tagged 2 moved as one body. The undoped stacks' and crystalline oxides' values were calculated beforehand in the DFT code, with the same PAW files. A threshold shift is the vacuum step of a blank, which is the same stack with a layer of HfO₂, less this stack's.", "check_against_measurements": "This method missed its check: for six elements, differences between mean shifts were 0.32 V off, where 0.25 was allowed and predicting no change gives 0.44. That supports a large change's direction, and not its size. The other quantities are unchecked. No measured shift was compared for Ga. No measured shift was compared for Zr.", "limits": "There is no silicon channel, gate metal or fixed charge, and the layer was put at the interface by hand. The potentials have no explicit long-range electrostatics. PET-MAD's energies favour large dipoles more than r²SCAN's do, so it probably exaggerates differences between layers. The slab's free faces can set its gap. The melt's height is fixed by an assumed volume for each oxide, which the added thickness mostly repeats.", "note": "This is one small glass. Its step scatters from glass to glass by 0.6 to 1.2 V, depending on the layer, so only the mean of many is a prediction. A state's shares are as the DFT code divides it among the atoms, and another division would give other shares.", "zero_of_the_shifts": "The blank only adds HfO₂ to HfO₂, which should shift nothing, yet its vacuum step lies 0.26 ± 0.05 V from that of the stack with no layer, for an unknown cause. So the zero of these shifts is unsure by about that much, and those from the blank were mostly more negative than the measured ones. This layer's mean shift is negative from the blank and positive from the stack with no layer, so the calculation doesn't show which way it moves a threshold.", "threshold_shift_of_all_cells_V": {"mean": -0.152, "standard_error": 0.068, "cells": 128, "mean_from_the_stack_with_no_layer": 0.113}, "r2SCAN": {"vacuum_step_hafnia_less_silica_eV": -1.371, "slab_gap_eV": 4.352, "highest_filled_state_shares": {"O": 0.93, "Si": 0.0, "Hf": 0.05, "Zr": 0.0, "Ga": 0.01}, "lowest_empty_state_shares": {"O": 0.37, "Si": 0.01, "Hf": 0.25, "Zr": 0.37, "Ga": 0.0}, "threshold_shift_V": 0.006, "largest_force_left_eV_per_angstrom": 0.062, "dopants": {"Ga": {"effective_coordination_number": 4.23, "oxygen_bond_angstrom": 1.865, "share_of_its_oxygens_on_Si": 0.11, "share_of_its_oxygens_on_Hf": 0.67}, "Zr": {"effective_coordination_number": 4.85, "oxygen_bond_angstrom": 2.06, "share_of_its_oxygens_on_Si": 0.38, "share_of_its_oxygens_on_Hf": 0.54}}, "Si_O_Si_bridges": 41, "oxygens_on_one_Si": 14, "O_O_bonds": 0}, "structure_from_the_learned_potentials": {"cell_angstrom": [10.5, 10.5, 29.0], "elements": "O O O O O Si Si O Si Si Si Si O O O O O O Si O O O Si O Si Si O Si Si O O O O O O Si O O O O Si O O O O Si Si Si O O O Si Si Si O O O O O O O Si O O O Si O O Si Si O O Hf O O O Hf Hf O O O O Hf O O Hf O O Hf O Hf O O O Hf O O O O O Hf Hf O O O O O O O Hf O O O O O O O Hf Hf Hf Hf O O O O O Hf O O Hf Hf O O Hf Hf O O Hf Hf O Hf Hf O O O O O Zr Zr O O O Zr O Ga O O Zr Zr O O Ga O O O O Zr", "tags": "00011101110100101100001110110011101000110001010010101100001001111000111112211211212111211122221112222112222221121112112221112222221211211211122111111111111111111111111", "positions_angstrom": [[0.65, 7.372, 8.632], [7.923, 1.244, 8.861], [8.606, 9.774, 5.848], [2.068, 4.668, 13.02], [2.947, 0.192, 10.939], [7.823, 6.889, 10.04], [7.054, 9.508, 6.291], [6.2, 4.045, 12.319], [7.902, 2.835, 9.187], [5.373, 7.877, 11.65], [3.577, 5.791, 7.223], [6.559, 2.245, 15.457], [9.646, 9.429, 8.156], [1.666, 3.479, 5.296], [9.141, 7.776, 10.131], [0.365, 2.667, 7.394], [0.307, 4.991, 11.025], [2.355, 6.344, 11.11], [6.63, 6.561, 7.026], [2.725, 1.775, 6.918], [2.504, 6.864, 6.624], [7.392, 6.573, 8.471], [1.906, 4.149, 14.542], [1.382, 2.579, 14.368], [5.397, 3.331, 11.13], [6.426, 0.661, 8.599], [5.401, 0.33, 9.748], [9.346, 4.391, 11.141], [10.016, 9.482, 6.588], [9.395, 3.806, 5.524], [9.142, 3.138, 10.163], [8.177, 5.496, 10.873], [4.841, 1.867, 11.645], [0.58, 0.2, 6.405], [5.109, 1.885, 14.895], [1.262, 1.297, 7.408], [8.175, 3.65, 7.836], [7.003, 2.709, 5.597], [6.458, 3.149, 9.878], [4.596, 6.958, 10.517], [0.353, 3.848, 6.248], [1.536, 0.612, 8.836], [5.041, 6.431, 7.315], [0.649, 1.268, 11.478], [3.737, 4.37, 6.477], [5.181, 7.945, 14.778], [5.783, 1.675, 5.906], [3.136, 2.977, 5.912], [9.246, 3.772, 12.66], [4.432, 2.27, 5.179], [8.558, 6.368, 17.898], [7.929, 3.869, 6.25], [3.527, 5.744, 10.189], [1.428, 0.284, 10.428], [6.676, 9.743, 7.864], [6.801, 7.912, 6.121], [5.627, 1.62, 7.541], [6.175, 0.134, 5.465], [3.193, 6.073, 20.072], [0.434, 5.36, 6.864], [0.163, 8.031, 6.171], [10.296, 8.53, 9.345], [0.651, 9.36, 10.434], [3.893, 7.19, 15.562], [5.376, 7.36, 13.222], [0.928, 6.899, 7.077], [2.892, 5.455, 8.655], [7.207, 5.324, 6.139], [4.538, 0.352, 11.091], [1.265, 5.753, 12.11], [4.19, 4.312, 10.622], [4.857, 9.525, 14.708], [10.284, 2.477, 18.755], [1.492, 0.068, 21.808], [10.237, 8.173, 23.818], [5.417, 6.276, 17.837], [2.24, 8.188, 16.33], [3.24, 1.484, 22.291], [8.539, 0.802, 12.985], [10.27, 1.14, 20.26], [6.741, 0.114, 23.763], [8.564, 8.971, 17.843], [10.238, 6.733, 22.294], [8.81, 5.743, 14.935], [5.169, 1.305, 18.162], [8.443, 5.215, 19.666], [4.988, 7.847, 22.004], [0.642, 5.797, 17.858], [1.574, 10.137, 19.7], [1.617, 8.469, 18.165], [4.989, 9.32, 23.393], [8.5, 5.319, 21.808], [3.239, 0.115, 23.764], [8.486, 7.845, 22.006], [4.818, 4.855, 16.435], [3.23, 1.282, 20.017], [6.707, 4.005, 19.794], [6.735, 8.173, 23.821], [4.989, 2.599, 22.001], [6.74, 5.364, 23.763], [4.989, 4.07, 23.391], [1.346, 5.175, 19.695], [3.334, 9.256, 19.928], [10.242, 5.364, 23.768], [3.239, 5.365, 23.766], [3.24, 8.175, 23.818], [8.5, 0.067, 21.808], [1.491, 5.317, 21.809], [10.241, 0.113, 23.766], [10.156, 7.735, 18.281], [1.746, 3.366, 18.949], [8.49, 2.596, 22.006], [5.032, 9.319, 17.611], [6.712, 9.19, 19.59], [0.979, 0.768, 18.058], [1.488, 7.846, 22.007], [6.789, 6.531, 20.12], [1.266, 1.339, 16.125], [3.238, 6.735, 22.293], [6.737, 6.734, 22.294], [1.49, 9.32, 23.393], [8.641, 3.796, 18.092], [6.747, 1.194, 20.198], [2.473, 10.052, 15.846], [4.994, 0.072, 21.808], [10.241, 2.923, 23.815], [8.49, 9.319, 23.393], [6.738, 2.924, 23.817], [1.492, 2.596, 22.004], [1.492, 4.069, 23.393], [8.488, 10.257, 19.666], [3.242, 2.924, 23.818], [10.236, 9.146, 19.788], [5.092, 5.398, 19.685], [6.738, 1.486, 22.292], [10.186, 6.569, 20.091], [8.539, 1.286, 18.355], [8.493, 4.069, 23.393], [4.974, 10.297, 19.62], [10.122, 4.024, 20.089], [6.884, 2.448, 18.556], [10.241, 1.483, 22.291], [4.99, 5.32, 21.807], [4.363, 3.997, 18.391], [6.264, 3.273, 16.73], [4.983, 9.453, 11.801], [7.064, 0.75, 15.936], [10.17, 1.886, 13.061], [9.788, 4.877, 16.581], [10.275, 0.615, 14.849], [8.805, 8.512, 14.082], [0.738, 5.019, 15.214], [4.548, 0.362, 16.178], [6.5, 7.872, 15.76], [3.345, 2.445, 18.546], [7.75, 2.975, 14.649], [0.09, 2.912, 16.736], [6.669, 7.99, 17.771], [8.451, 10.274, 14.64], [0.344, 7.755, 15.959], [3.102, 1.832, 16.788], [9.944, 7.148, 14.402], [0.501, 6.855, 12.971], [6.856, 7.719, 11.025], [3.208, 4.31, 15.474], [5.995, 5.202, 14.945], [7.404, 4.71, 13.726]]}, "structure_after_r2SCAN": {"cell_angstrom": [10.5, 10.5, 29.0], "elements": "O O O O O Si Si O Si Si Si Si O O O O O O Si O O O Si O Si Si O Si Si O O O O O O Si O O O O Si O O O O Si Si Si O O O Si Si Si O O O O O O O Si O O O Si O O Si Si O O Hf O O O Hf Hf O O O O Hf O O Hf O O Hf O Hf O O O Hf O O O O O Hf Hf O O O O O O O Hf O O O O O O O Hf Hf Hf Hf O O O O O Hf O O Hf Hf O O Hf Hf O O Hf Hf O Hf Hf O O O O O Zr Zr O O O Zr O Ga O O Zr Zr O O Ga O O O O Zr", "tags": "00011101110100101100001110110011101000110001010010101100001001111000111112211211212111211122221112222112222221121112112221112222221211211211122111111111111111111111111", "positions_angstrom": [[0.65, 7.372, 8.632], [7.923, 1.244, 8.861], [8.606, 9.774, 5.848], [1.856, 4.447, 12.924], [2.905, 0.16, 10.942], [7.778, 6.893, 10.039], [7.054, 9.508, 6.291], [6.077, 4.049, 12.164], [7.855, 2.83, 9.166], [5.281, 7.807, 11.586], [3.577, 5.791, 7.223], [6.22, 1.991, 15.25], [9.646, 9.429, 8.156], [1.666, 3.479, 5.296], [9.103, 7.772, 10.132], [0.365, 2.667, 7.394], [0.177, 5.024, 10.974], [2.334, 6.247, 11.166], [6.63, 6.561, 7.026], [2.725, 1.775, 6.918], [2.504, 6.864, 6.624], [7.392, 6.573, 8.471], [1.612, 3.886, 14.418], [1.096, 2.326, 14.223], [5.299, 3.265, 11.022], [6.426, 0.661, 8.599], [5.38, 0.281, 9.722], [9.238, 4.391, 11.143], [10.016, 9.482, 6.588], [9.395, 3.806, 5.524], [9.056, 3.122, 10.184], [8.08, 5.493, 10.862], [4.809, 1.812, 11.598], [0.58, 0.2, 6.405], [4.769, 1.601, 14.701], [1.262, 1.297, 7.408], [8.175, 3.65, 7.836], [7.003, 2.709, 5.597], [6.375, 3.107, 9.786], [4.542, 6.9, 10.433], [0.353, 3.848, 6.248], [1.536, 0.612, 8.836], [5.041, 6.431, 7.315], [0.546, 1.227, 11.391], [3.737, 4.37, 6.477], [4.874, 7.678, 14.669], [5.783, 1.675, 5.906], [3.136, 2.977, 5.912], [9.106, 3.728, 12.638], [4.432, 2.27, 5.179], [8.216, 6.102, 17.74], [7.929, 3.869, 6.25], [3.472, 5.684, 10.184], [1.396, 0.249, 10.406], [6.676, 9.743, 7.864], [6.801, 7.912, 6.121], [5.627, 1.62, 7.541], [6.175, 0.134, 5.465], [2.81, 5.765, 19.9], [0.434, 5.36, 6.864], [0.163, 8.031, 6.171], [10.269, 8.509, 9.343], [0.648, 9.314, 10.426], [3.589, 6.876, 15.41], [5.183, 7.182, 13.107], [0.928, 6.899, 7.077], [2.892, 5.455, 8.655], [7.207, 5.324, 6.139], [4.5, 0.297, 11.056], [1.175, 5.664, 12.092], [4.07, 4.212, 10.546], [4.464, 9.232, 14.583], [9.897, 2.186, 18.57], [1.104, -0.249, 21.625], [9.848, 7.857, 23.635], [5.059, 6.019, 17.695], [1.938, 7.925, 16.196], [2.851, 1.168, 22.108], [8.271, 0.681, 12.672], [9.877, 0.842, 20.071], [6.352, -0.202, 23.58], [8.207, 8.694, 17.721], [9.849, 6.416, 22.111], [8.549, 5.614, 14.828], [4.792, 1.036, 17.973], [8.07, 4.927, 19.486], [4.6, 7.531, 21.821], [0.313, 5.519, 17.696], [1.208, 9.848, 19.525], [1.284, 8.201, 18.02], [4.6, 9.004, 23.21], [8.111, 5.003, 21.626], [2.85, -0.201, 23.581], [8.097, 7.529, 21.824], [4.494, 4.618, 16.281], [2.845, 0.99, 19.812], [6.329, 3.724, 19.609], [6.346, 7.857, 23.638], [4.6, 2.282, 21.818], [6.352, 5.047, 23.58], [4.601, 3.754, 23.208], [0.975, 4.865, 19.528], [2.965, 8.971, 19.783], [9.853, 5.048, 23.585], [2.851, 5.049, 23.583], [2.851, 7.859, 23.636], [8.111, -0.249, 21.626], [1.103, 5.001, 21.626], [9.853, -0.203, 23.583], [9.814, 7.469, 18.127], [1.376, 3.068, 18.768], [8.101, 2.28, 21.823], [4.64, 9.051, 17.442], [6.328, 8.913, 19.423], [0.584, 0.471, 17.867], [1.1, 7.529, 21.824], [6.418, 6.243, 19.941], [0.886, 1.048, 15.952], [2.849, 6.419, 22.11], [6.348, 6.418, 22.111], [1.101, 9.004, 23.21], [8.271, 3.522, 17.911], [6.36, 0.912, 20.01], [2.094, 9.773, 15.674], [4.605, -0.245, 21.625], [9.852, 2.607, 23.632], [8.101, 9.003, 23.21], [6.349, 2.608, 23.634], [1.103, 2.28, 21.821], [1.103, 3.753, 23.21], [8.124, 9.974, 19.488], [2.853, 2.607, 23.635], [9.878, 8.856, 19.637], [4.717, 5.111, 19.511], [6.35, 1.17, 22.11], [9.821, 6.265, 19.917], [8.15, 1.001, 18.171], [8.104, 3.753, 23.21], [4.589, 10.015, 19.434], [9.744, 3.722, 19.908], [6.507, 2.172, 18.375], [9.852, 1.166, 22.108], [4.602, 5.004, 21.624], [4.003, 3.718, 18.216], [5.902, 2.99, 16.536], [4.927, 9.39, 11.766], [6.772, 0.5, 15.683], [9.907, 1.755, 12.885], [9.48, 4.62, 16.433], [9.914, 0.411, 14.612], [8.53, 8.315, 13.852], [0.423, 4.741, 15.067], [4.177, 0.106, 16.004], [6.184, 7.626, 15.644], [2.977, 2.169, 18.349], [7.415, 2.758, 14.468], [-0.275, 2.634, 16.556], [6.332, 7.715, 17.65], [8.109, 10.103, 14.298], [0.02, 7.53, 15.87], [2.72, 1.548, 16.606], [9.691, 6.995, 14.276], [0.458, 6.763, 13.004], [6.783, 7.712, 10.999], [2.894, 4.023, 15.369], [5.704, 4.999, 14.834], [7.173, 4.575, 13.673]]}, "run_times": ["melt and quench of 2 cells with the learned potential PET-MAD, 64 runs (167 atoms): 3,161 to 8,061 s each on 4 vCPUs (AMD EPYC).", "r²SCAN relaxation, 128 runs (167 atoms): 102 to 1,540 s each on 16 vCPUs (AMD EPYC, Intel Xeon).", "HSE06 single point, 4 runs (167 atoms): 429 to 644 s each on 16 vCPUs (AMD EPYC)."]}